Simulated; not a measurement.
{"formula": "Mn3ZnN", "space_group": "Pm-3m", "property": "magnetic moments under pressure", "method": {"name": "r²SCAN, from cells of slightly less and more volume with the shape and atoms relaxed, at 0 K", "program": "dft", "known_error": "In our tests of r²SCAN on three strongly magnetic metals, the net moment's fall with pressure was within 12% of the measured one in two of them, but three times too small in YFe₂, and in 29 crystals whose d ln m/d ln V was 1 or more, another meta-GGA found no magnetic order in half, and typically differed by a factor of two in the rest."}, "notes": ["r²SCAN can give V, Cr or Mn moments that are too large, or that the real metal lacks, and may then make it far too soft. In one test, on ten metals in which a third or more of the atoms were of those elements and had at least 1 μB, three bulk moduli were 24 to 43% below the measured ones, and the rest within 18%.", "The remaining notes are on the crystal's structure and ground state.", "r²SCAN can give a metal moments that are too large, or that the real one lacks, and can choose the wrong order.", "r²SCAN's large moments on Mn made several metals' volumes over 5% too large in our tests."], "caution": "The crystal's structure or ground state is in some doubt; see the notes after the results.", "values": {"log_moment_slope_with_log_volume": 0.68, "hydrostatic_bulk_modulus_GPa": 132}, "structure": {"cell": {"a": 3.942}, "sites": [["Mn", "3c", 0, 0.5, 0.5], ["Zn", "1a", 0, 0, 0], ["N", "1b", 0.5, 0.5, 0.5]], "relaxed_in": "r²SCAN", "starting_structure": "a measured one from the Crystallography Open Database"}, "ground_state": {"method": "r²SCAN", "program": "dft", "energy_above_hull_meV_per_atom": 0, "magnetic_order": "antiferromagnetic"}, "notes_on_the_results": {"notes": ["With 2% less and more volume (steps of 0.02 in ln V), and the shape and atoms relaxed, in the same magnetic order, the pressure changes by +2.75 and −2.51 GPa, which is a bulk modulus of 132 GPa.", "The integral of the spin density's size, which is 2.19 μB per atom, changes by −1.38% when squeezed and by +1.35% when stretched, so d ln m/d ln V is 0.68.", "The remaining notes are on the crystal's structure and ground state.", "In its magnetic order, a distortion strains the crystal by up to 1.1% and shifts atoms by up to 0.04 Å, which is averaged out in the structure that is given."]}, "run_times": {"this_property": ["r²SCAN relaxation in a fixed cell, 5 runs (20 atoms, 392 k-points, spin-polarised): from 17 s (1 step) to 37 s (4 steps) on 16 vCPUs (AMD EPYC), summing to 2.4 min."]}}